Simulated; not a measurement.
{"stack_from_the_bottom_up": "W(110) | Si-terminated NiSi2(111)", "subject": "The electrical resistance and the adhesion of a clean, sharp join of two conductors, as at the floor of a via in a chip's wiring.", "series": ["Sharp joins with W(110) (what changes is the other conductor, and with it the match of the lattices)", "Sharp joins with Si-terminated NiSi2(111) (what changes is the other conductor, and with it the match of the lattices)"], "method": {"structure": "Plane-wave PAW r²SCAN in our DFT code, at 0 K, with a smooth cutoff centred on 480 eV and no spin–orbit coupling. The slab has 174 atoms and 103 Å², with vacuum beyond it and a dipole correction. Its crystals share one plane lattice, at which each bulk was relaxed along the normal. Each lead's outer planes keep that bulk's spacing, and the upper ones move as one block. The rest was relaxed with 8 k-points in the plane and 0.2 eV of Gaussian smearing, without spin.", "search": "The learned potentials PET-MAD-XS and PET-MAD proposed forms, in 360 relaxations and short anneals. Those varied each crystal's translation and twin, and the number of each lead's atoms at its face (by whole formula units), which come from or go to its bulk. 2 of 2 independent searches ended within 0.01 J/m² of PET-MAD's lowest. r²SCAN relaxed 7 forms, and the lowest that kept both leads' crystals whole is given, whose start PET-MAD had put 0.01 J/m² over its own. The faces, their terminations and orientation, and the repeat were chosen, and not searched. The interfaces were kept sharp, so mixing and reaction weren't tried.", "resistance": "Landauer transmission at zero bias between two semi-infinite perfect crystals, from plane-wave PAW DFT in our DFT code, in r²SCAN, PBEsol, LAK (the meta-GGA of Lebeda, Aschebrock and Kümmel) and PBEsol+SOC (with spin–orbit coupling), all on one structure. The junction's potential comes from a slab of 321 atoms, with about 15 Å or more of each crystal, k-points that span 38 Å or more, a Gaussian smearing of 0.1 eV and no search for lower electronic states. Each crystal's potential comes from a bulk run of its own. The plane waves fade out smoothly around 480 eV in r²SCAN, 360 eV in PBEsol, 570 eV in LAK and 360 eV in PBEsol+SOC. The conductance per area, G, is averaged over the electrons' energies at 300 K, with the atoms at rest, and is summed over 52 inequivalent k-points in r²SCAN, on a fixed mesh of 10×10. With G₁ and G₂ the perfect crystals' ballistic conductances, the specific resistance is 1/G − (1/G₁ + 1/G₂)/2, a formula that takes the arriving electrons' directions to be randomised. 1 fΩ m² is 10⁻¹⁵ Ω m².", "adhesion": "The work of adhesion parts two materials. A bare lead is left with a perfect, pure face, for which any atoms come from or go to its bulk. Each half keeps the stack's plane lattice, and was shaken and relaxed by r²SCAN, with no search for reconstructions. The energies are single points with 18 k-points and 0.15 eV of smearing, extrapolated to none, each with a search for lower electronic states, which tries other magnetic orders in r²SCAN only. PBEsol and RPBE use r²SCAN's structures, scaled evenly to their own mean volume of the two leads."}, "checks_and_errors": {"resistance": "This method missed its lab check. On sharp joins of 27 pairs of elemental metals, the main method differed from the resistances measured in cold, mostly sputtered multilayers by a factor of 1.8 on average, with 16 too high, and several off by over threefold. A magnet counted by a quarter of the sum of its two spins' resistances. Without the 4 pairs that mix most in those samples the mean factor was 1.6. Where two pairs' measurements differ by over 75%, it ordered them rightly 83% of the time. Through a layer of h-BN it was many orders of magnitude under the one measurement, whose transferred sheet may not have been in clean contact. We found no usable measurement for a conducting liner, a residue or a compound's join. As a second code, SIESTA with TBtrans repeated 88 of our smaller junctions in PBEsol, on the same structures and by the same formula. Of those, 53 had a liner or residue, and 81 were drawn at random. It gave no result on 2 more. It hadn't finished 2 more. Our DFT code's whole resistance differed from SIESTA's by a median 1.9%, and by at most 17%.", "adhesion": "Works of adhesion missed our lab check, on 12 similar pairs, nearly all with Cu. Clean cells at 0 K differed from the measurements, most of which were made hot, by 99% of their size on average (10 too high).", "our_tests_of_these_stacks": "In 12 stacks, longer leads with refined k-points moved the resistance by under 4%, but by 9% through graphene. In eight, denser k-points moved the work by under 1%. Relaxing 4 Å more of each lead moved the work by up to 3%, and the resistance by up to 4% in six joins and by 5, 9 and 21% through three crystalline films. In 12 joins drawn at random, a search of twice the effort from another seed found a form over 0.01 J/m² lower once, by 0.02 J/m². Another orientation can change both values far more. ", "limits": "A real join is often rough, mixed or contaminated. A small repeat has no widely spaced misfit dislocations, and fixes the crystals' orientation and strain."}, "layers_in_r²SCAN": {"lower W": {"crystal": "bcc", "surface_cells": 15, "principal_strains_in_the_plane_percent": [-0.9, -1.9], "strain_along_the_normal_percent": 1.1}, "upper NiSi2": {"crystal": "fluorite", "surface_cells": 8, "principal_strains_in_the_plane_percent": [2.0, 1.0], "strain_along_the_normal_percent": -1.0, "least_angle_between_its_closest_rows_and_those_of_the_crystal_below_deg": 5}, "atoms_added_to_the_lower_and_the_upper_lead's_perfect_face": [0, 3]}, "resistance": {"by_method": {"r²SCAN": {"specific_resistance_fOhm_m2": 2.89, "conductance_per_fOhm_m2": 0.2268, "perfect_crystal's_ballistic_conductance_per_fOhm_m2": {"lower W": 0.839, "upper NiSi2": 0.542}, "percent_of_channels_reflected": {"lower W": 73.0, "upper NiSi2": 58.2}, "percent_that_must_reflect_for_want_of_a_channel_at_the_same_wavevector_of_this_cell": {"lower W": 35.0, "upper NiSi2": 0.0}, "change_in_the_resistance_on_every_other_k_point_percent": 1.9}, "PBEsol": {"specific_resistance_fOhm_m2": 2.48, "conductance_per_fOhm_m2": 0.2577, "perfect_crystal's_ballistic_conductance_per_fOhm_m2": {"lower W": 0.921, "upper NiSi2": 0.582}, "percent_of_channels_reflected": {"lower W": 72.0, "upper NiSi2": 55.7}, "percent_that_must_reflect_for_want_of_a_channel_at_the_same_wavevector_of_this_cell": {"lower W": 37.0, "upper NiSi2": 0.0}, "change_in_the_resistance_on_every_other_k_point_percent": 1.0}, "LAK": {"specific_resistance_fOhm_m2": 3.39, "conductance_per_fOhm_m2": 0.1988, "perfect_crystal's_ballistic_conductance_per_fOhm_m2": {"lower W": 0.739, "upper NiSi2": 0.518}, "percent_of_channels_reflected": {"lower W": 73.1, "upper NiSi2": 61.6}, "percent_that_must_reflect_for_want_of_a_channel_at_the_same_wavevector_of_this_cell": {"lower W": 31.0, "upper NiSi2": 1.0}, "change_in_the_resistance_on_every_other_k_point_percent": 0.1}, "PBEsol+SOC": {"specific_resistance_fOhm_m2": 2.65, "conductance_per_fOhm_m2": 0.2413, "perfect_crystal's_ballistic_conductance_per_fOhm_m2": {"lower W": 0.782, "upper NiSi2": 0.582}, "percent_of_channels_reflected": {"lower W": 69.1, "upper NiSi2": 58.5}, "percent_that_must_reflect_for_want_of_a_channel_at_the_same_wavevector_of_this_cell": {"lower W": 26.0, "upper NiSi2": 1.0}, "change_in_the_resistance_on_every_other_k_point_percent": -0.8}}, "range_across_methods_as_percent_of_their_mean": 31.9, "what_it_adds_to_a_via_of_10_by_10_nm_in_r²SCAN_ohm": 28.9, "specific_resistance_if_the_join_scattered_every_electron_at_random_from_r²SCAN's_leads_fOhm_m2": 1.52}, "adhesion": {"lower W | upper NiSi2": {"work_of_adhesion_J_m2": {"r²SCAN": 3.24, "PBEsol": 3.48, "RPBE": 2.78}, "work_functions_of_the_parted_faces_in_r²SCAN_eV": {"lower half": 4.93, "upper half": 4.72}}}, "other_low_forms": [{"r²SCAN_energy_over_the_given_form_J_m2": 0.003, "atoms_added_to_the_lower_and_the_upper_lead's_perfect_face": [0, 0], "r²SCAN_specific_resistance_fOhm_m2": 3.04}], "with_copper_for_comparison": {"Cu(111) | W(110)": {"specific_resistance_fOhm_m2": {"r²SCAN": 3.02, "PBEsol": 2.52, "LAK": 4.1, "PBEsol+SOC": 2.96}, "work_of_adhesion_J_m2": {"r²SCAN": 3.84, "PBEsol": 4.06, "RPBE": 3.1}}}, "bonds_and_charges_in_r²SCAN": {"lower W | upper NiSi2": {"spacing_of_the_two_first_layers_A": 2.02, "their_ranges_of_heights_A": [0.46, 0.48], "pairs_of_the_two_materials": {"W-Si": {"shortest_A": 2.42, "within_3.07_A": {"per_nm2": 29.0, "mean_A": 2.65}}, "W-Ni": {"shortest_A": 2.48, "within_3.3_A": {"per_nm2": 9.7, "mean_A": 2.97}}}, "atoms_at_the_interface": {"lower W": {"W": {"atoms": 15, "mean_bader_charge_e": 0.1}}, "upper NiSi2": {"Si": {"atoms": 10, "mean_bader_charge_e": 0.06}, "Ni": {"atoms": 1, "mean_bader_charge_e": -0.41}}}}, "the leads' deeper relaxed planes": {"lower W": {"W": {"atoms": 30, "mean_bader_charge_e": 0.02}}, "upper NiSi2": {"Si": {"atoms": 24, "mean_bader_charge_e": 0.45}, "Ni": {"atoms": 8, "mean_bader_charge_e": -0.9}}}, "net_bader_charge_e_per_nm2": {"lower W": 1.9, "upper NiSi2": -1.9}}, "structure": {"about": "The relaxed slab. Its first 30 atoms and its next 48 are perfect crystal, which the lower and the upper lead continue.", "cell_A": [[10.2333, 0.0, 0.0], [1.5655, 10.1124, 0.0], [0.0, 0.0, 36.0]], "atoms_A": [["W", 4.72, 4.045, 8.766], ["W", 4.455, 6.742, 8.766], ["W", 4.19, 9.438, 8.766], ["W", 2.36, 2.022, 8.766], ["W", 2.095, 4.719, 8.766], ["W", 1.83, 7.416, 8.766], ["W", 0.0, 0.0, 8.766], ["W", 9.969, 2.697, 8.766], ["W", 9.704, 5.393, 8.766], ["W", 9.439, 8.09, 8.766], ["W", 7.609, 0.674, 8.766], ["W", 7.344, 3.371, 8.766], ["W", 7.079, 6.067, 8.766], ["W", 6.815, 8.764, 8.766], ["W", 4.984, 1.348, 8.766], ["W", 5.899, 5.056, 6.5], ["W", 5.635, 7.753, 6.5], ["W", 3.804, 0.337, 6.5], ["W", 3.54, 3.034, 6.5], ["W", 3.275, 5.73, 6.5], ["W", 3.01, 8.427, 6.5], ["W", 1.18, 1.011, 6.5], ["W", 0.915, 3.708, 6.5], ["W", 10.884, 6.404, 6.5], ["W", 10.619, 9.101, 6.5], ["W", 8.789, 1.685, 6.5], ["W", 8.524, 4.382, 6.5], ["W", 8.259, 7.079, 6.5], ["W", 7.994, 9.775, 6.5], ["W", 6.164, 2.36, 6.5], ["Si", 9.765, 3.99, 24.089], ["Si", 3.173, 2.726, 24.089], ["Si", 6.815, 1.462, 24.089], ["Si", 0.223, 0.198, 24.089], ["Si", 5.431, 9.046, 24.089], ["Si", 9.072, 7.782, 24.089], ["Si", 2.481, 6.518, 24.089], ["Si", 6.123, 5.254, 24.089], ["Ni", 10.522, 6.091, 24.842], ["Ni", 3.93, 4.827, 24.842], ["Ni", 7.572, 3.563, 24.842], ["Ni", 0.981, 2.299, 24.842], ["Ni", 4.622, 1.035, 24.842], ["Ni", 9.83, 9.883, 24.842], ["Ni", 3.238, 8.619, 24.842], ["Ni", 6.88, 7.355, 24.842], ["Si", 1.738, 4.4, 25.594], ["Si", 5.38, 3.136, 25.594], ["Si", 9.022, 1.872, 25.594], ["Si", 2.43, 0.608, 25.594], ["Si", 7.637, 9.457, 25.594], ["Si", 11.279, 8.192, 25.594], ["Si", 4.688, 6.928, 25.594], ["Si", 8.329, 5.664, 25.594], ["Si", 7.578, 3.556, 27.169], ["Si", 0.987, 2.292, 27.169], ["Si", 4.629, 1.028, 27.169], ["Si", 9.836, 9.876, 27.169], ["Si", 3.244, 8.612, 27.169], ["Si", 6.886, 7.348, 27.169], ["Si", 10.528, 6.084, 27.169], ["Si", 3.937, 4.82, 27.169], ["Ni", 8.336, 5.657, 27.921], ["Ni", 1.744, 4.393, 27.921], ["Ni", 5.386, 3.129, 27.921], ["Ni", 9.028, 1.865, 27.921], ["Ni", 2.436, 0.601, 27.921], ["Ni", 7.643, 9.449, 27.921], ["Ni", 11.285, 8.185, 27.921], ["Ni", 4.694, 6.921, 27.921], ["Si", 9.785, 3.966, 28.674], ["Si", 3.193, 2.702, 28.674], ["Si", 6.835, 1.438, 28.674], ["Si", 0.244, 0.174, 28.674], ["Si", 5.451, 9.022, 28.674], ["Si", 9.093, 7.758, 28.674], ["Si", 2.501, 6.494, 28.674], ["Si", 6.143, 5.23, 28.674], ["W", 1.225, 1.048, 15.488], ["W", 0.969, 3.682, 15.542], ["W", 10.907, 6.4, 15.402], ["W", 10.588, 9.091, 15.533], ["W", 8.818, 1.679, 15.774], ["W", 8.536, 4.396, 15.533], ["W", 8.186, 7.047, 15.532], ["W", 7.968, 9.756, 15.76], ["W", 6.166, 2.35, 15.637], ["W", 5.873, 5.061, 15.567], ["W", 5.607, 7.733, 15.543], ["W", 3.772, 0.336, 15.522], ["W", 3.574, 3.075, 15.63], ["W", 3.273, 5.754, 15.521], ["W", 2.989, 8.448, 15.31], ["W", 2.385, 2.036, 13.28], ["W", 2.104, 4.719, 13.27], ["W", 1.819, 7.42, 13.193], ["W", 10.214, 0.027, 13.29], ["W", 9.963, 2.694, 13.32], ["W", 9.69, 5.379, 13.252], ["W", 9.417, 8.091, 13.288], ["W", 7.601, 0.674, 13.38], ["W", 7.348, 3.345, 13.343], ["W", 7.057, 6.046, 13.293], ["W", 6.811, 8.763, 13.318], ["W", 5.004, 1.341, 13.342], ["W", 4.724, 4.038, 13.355], ["W", 4.453, 6.734, 13.253], ["W", 4.203, 9.45, 13.221], ["W", 3.548, 3.028, 11.045], ["W", 3.283, 5.719, 11.025], ["W", 3.008, 8.435, 11.006], ["W", 1.176, 1.019, 11.031], ["W", 0.913, 3.702, 11.035], ["W", 10.875, 6.399, 11.01], ["W", 10.607, 9.113, 11.034], ["W", 8.781, 1.686, 11.057], ["W", 8.516, 4.372, 11.035], ["W", 8.253, 7.081, 11.035], ["W", 7.995, 9.78, 11.059], ["W", 6.166, 2.357, 11.062], ["W", 5.905, 5.045, 11.046], ["W", 5.642, 7.75, 11.031], ["W", 3.817, 0.342, 11.025], ["Si", 3.865, 4.812, 17.791], ["Si", 7.559, 3.414, 17.632], ["Si", 0.836, 2.241, 17.76], ["Si", 4.826, 1.093, 17.646], ["Si", 8.115, 0.002, 17.787], ["Si", 4.192, 8.984, 17.362], ["Si", 6.949, 7.561, 17.77], ["Si", 2.05, 7.457, 17.311], ["Ni", 4.784, 6.979, 18.553], ["Ni", 8.305, 5.662, 18.466], ["Ni", 1.701, 4.241, 18.729], ["Ni", 5.397, 3.17, 18.46], ["Ni", 8.965, 1.913, 18.754], ["Ni", 2.499, 0.716, 18.608], ["Ni", 7.622, 9.562, 18.769], ["Ni", 11.01, 8.377, 18.945], ["Si", 6.146, 5.255, 19.244], ["Si", 9.724, 3.933, 19.492], ["Si", 3.254, 2.71, 19.345], ["Si", 6.791, 1.527, 19.441], ["Si", 0.213, 0.239, 19.608], ["Si", 5.466, 9.098, 19.45], ["Si", 8.913, 7.825, 19.585], ["Si", 2.515, 6.392, 19.375], ["Si", 1.709, 4.38, 20.977], ["Si", 5.371, 3.177, 20.849], ["Si", 8.993, 1.886, 21.027], ["Si", 2.433, 0.653, 20.922], ["Si", 7.604, 9.522, 21.047], ["Si", 11.243, 8.244, 21.128], ["Si", 4.684, 6.962, 20.854], ["Si", 8.301, 5.673, 20.863], ["Ni", 2.493, 6.508, 21.717], ["Ni", 6.121, 5.261, 21.655], ["Ni", 9.744, 4.014, 21.77], ["Ni", 3.21, 2.734, 21.731], ["Ni", 6.794, 1.5, 21.773], ["Ni", 0.257, 0.247, 21.85], ["Ni", 5.398, 9.048, 21.752], ["Ni", 9.019, 7.764, 21.834], ["Si", 3.948, 4.837, 22.49], ["Si", 7.548, 3.59, 22.516], ["Si", 1.008, 2.342, 22.52], ["Si", 4.61, 1.045, 22.521], ["Si", 9.813, 9.902, 22.523], ["Si", 3.239, 8.61, 22.517], ["Si", 6.83, 7.343, 22.511], ["Si", 10.522, 6.095, 22.514], ["Si", 9.738, 7.381, 17.397], ["Ni", 1.935, 9.926, 17.459], ["Si", 10.243, 5.033, 17.394]]}, "run_times": ["r²SCAN relaxation of a bulk crystal, in our DFT code, 2 runs (1 to 3 atoms): 6 to 9 s each on 16 vCPUs (AMD EPYC).", "r²SCAN relaxation of the bulk crystals on their common plane lattice, in our DFT code (3 atoms): 82 s on 16 vCPUs (AMD EPYC).", "search for the stack's forms with the learned potentials PET-MAD-XS and PET-MAD, 2 runs (171 atoms): 1,245 to 1,370 s each on 16 vCPUs (AMD EPYC).", "r²SCAN relaxation of the stack, in our DFT code, 7 runs (170 to 177 atoms): 22 to 67 s each on one H200.", "r²SCAN single point of a strained bulk crystal, in our DFT code, 2 runs (1 to 3 atoms): 51 to 106 s each on 16 vCPUs (AMD EPYC).", "r²SCAN single point, in our DFT code, 4 runs (75 to 174 atoms): 32 to 80 s each on one H200.", "r²SCAN relaxation of one of the parted halves, in our DFT code, 2 runs (75 to 96 atoms): 119 to 157 s each on 16 vCPUs (AMD EPYC).", "PBEsol relaxation of a bulk crystal, in our DFT code, 2 runs (1 to 3 atoms): 8 to 9 s each on 16 vCPUs (AMD EPYC).", "PBEsol single point, in our DFT code, 3 runs (75 to 174 atoms): 21 to 47 s each on one H200.", "RPBE relaxation of a bulk crystal, in our DFT code, 2 runs (1 to 3 atoms): 6 to 15 s each on 16 vCPUs (AMD EPYC).", "RPBE single point, in our DFT code, 3 runs (75 to 174 atoms): 25 to 50 s each on one H200.", "PBEsol single point of a strained bulk crystal, in our DFT code (3 atoms): 87 s on 16 vCPUs (AMD EPYC).", "RPBE single point of a strained bulk crystal, in our DFT code (3 atoms): 65 s on 16 vCPUs (AMD EPYC).", "r²SCAN transmission in our DFT code, 2 runs (318 to 321 atoms): 155 to 171 s each on one H200.", "PBEsol transmission in our DFT code (321 atoms): 129 s on one H200.", "LAK transmission in our DFT code (321 atoms): 220 s on one H200.", "PBEsol+SOC transmission in our DFT code (321 atoms): 710 s on one H200."]}